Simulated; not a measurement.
{"formula": "C7H5BrClNO2", "space_group": "P1", "property": "effective masses", "method": {"name": "r²SCAN+rVV10 without spin–orbit coupling or phonons, as the bare bands' conductivity masses, averaged over each edge's carriers at 300 K", "program": "The DFT code and BoltzTraP2 26.3.1"}, "notes": ["A carrier's mass is the harmonic mean over directions.", "The distance to the next band is the least at one k-point, among the states within 0.1 eV of the edge.", "A density-of-states mass gives the effective density of states at 300 K, and can lie under the conductivity mass where a band isn't parabolic.", "Values are capped at 50 mₑ. A heavier mass is only rough, and the interpolation's noise can make it far too light.", "Coordinates of k are in the reciprocal axes of the conventional cell.", "The remaining notes are on the crystal's structure and ground state.", "In a crystal of molecules, the gap in r²SCAN+rVV10 was typically 35 to 45% narrower than by G₀W₀ in our tests."], "structure": {"cell": {"a": 3.78, "b": 8.001, "c": 13.94, "alpha": 97.32, "beta": 95.95, "gamma": 99.02}, "sites": [["C", "1a", 0, 0, 0], ["C", "1a", 0.0042, 0.1802, 0.8799], ["C", "1a", 0.092, 0.4577, 0.5247], ["C", "1a", 0.1072, 0.3253, 0.5809], ["C", "1a", 0.2703, 0.6397, 0.5532], ["C", "1a", 0.4049, 0.8788, 0.6752], ["C", "1a", 0.5588, 0.5305, 0.0861], ["C", "1a", 0.6043, 0.6822, 0.1503], ["C", "1a", 0.7296, 0.2468, 0.4013], ["C", "1a", 0.7547, 0.8337, 0.1213], ["C", "1a", 0.7507, 0.1258, 0.4639], ["C", "1a", 0.8045, 0.6719, 0.9693], ["C", "1a", 0.8503, 0.8318, 0.0275], ["C", "1a", 0.9038, 0.4135, 0.4314], ["H", "1a", 0.2975, 0.2012, 0.8867], ["H", "1a", 0.2782, 0.9623, 0.6316], ["H", "1a", 0.3656, 0.9046, 0.7514], ["H", "1a", 0.4383, 0.4088, 0.105], ["H", "1a", 0.6147, -0.0059, 0.444], ["H", "1a", 0.6907, 0.8929, 0.6671], ["H", "1a", 0.7939, 0.954, 0.1695], ["H", "1a", 0.8922, 0.5106, 0.3843], ["H", "1a", 0.8893, 0.1687, 0.8042], ["H", "1a", 0.9165, 0.2844, 0.9245], ["O", "1a", 0.2093, 0.1091, 0.0557], ["O", "1a", 0.2338, 0.7026, 0.6438], ["O", "1a", 0.4232, 0.7209, 0.4971], ["O", "1a", 0.8701, 0.0185, 0.9105], ["N", "1a", 0.6649, 0.5273, 0.9975], ["N", "1a", 0.9437, 0.1661, 0.552], ["Br", "1a", 0.4712, 0.6845, 0.2772], ["Br", "1a", 0.4752, 0.1859, 0.2746], ["Cl", "1a", 0.3681, 0.3631, 0.6937], ["Cl", "1a", 0.9515, 0.6515, 0.8554]], "relaxed_in": "r²SCAN+rVV10", "starting_structure": "a measured one from the Crystallography Open Database"}, "values": {"electron_mass_mₑ": 5.3, "electron_masses_by_direction_mₑ": {"at 21° from [110]": 3.1, "at 19° from [1−10]": 4.1, "normal to the ab plane": "over 50"}, "electron_density_of_states_mass_mₑ": 4.9, "effective_density_of_conduction_states_at_300_K_per_cm3": 2.7e+20, "conduction_bottom_at": "zone-boundary point k = (0.5, 0, −0.5)", "distance_to_the_next_conduction_band_eV": 0.01, "hole_mass_mₑ": 43, "hole_masses_by_direction_mₑ": {"at 2° from a": 21, "at 7° from the normal to the ab plane": "over 50", "at 12° from b": "over 50"}, "hole_density_of_states_mass_mₑ": 17, "effective_density_of_valence_states_at_300_K_per_cm3": 1.8e+21, "valence_top_at": "zone-boundary point k = (0.5, 0, −0.5)", "distance_to_the_next_valence_band_eV": 0.02}, "ground_state": {"method": "r²SCAN+rVV10", "program": "dft", "energy_above_hull_meV_per_atom": 318, "magnetic_order": "none"}, "notes_on_the_results": {"notes": ["Electrons, whose edge lies at the zone-boundary point k = (0.5, 0, −0.5): 3.14 mₑ at 21° from [110], 4.11 at 19° from [1−10] and 450 normal to the ab plane, with a harmonic mean of 5.32. Their density-of-states mass, with all bands and valleys, is 4.91 mₑ. At the edge's own wavevector, the next band lies 0.04 eV higher. Among the states within 0.1 eV of the edge, that vertical distance falls to about 0.01 eV.", "Holes, whose edge lies at the zone-boundary point k = (0.5, 0, −0.5): 20.6 mₑ at 2° from a, 63 at 7° from the normal to the ab plane and 170 at 12° from b, with a harmonic mean of 42.8. Their density-of-states mass, with all bands and valleys, is 17.4 mₑ. At the edge's own wavevector, the next band lies 0.06 eV lower. Among the states within 0.1 eV of the edge, that vertical distance falls to about 0.02 eV.", "The remaining notes are on the crystal's structure and ground state.", "Its volume ends 7% smaller than in the measured structure from which it began. The calculation leaves out thermal and zero-point expansion."], "on_the_method": {"known_error": "We have no test on crystals of molecules or on bands as narrow as its electrons' and holes', whose masses depend strongly on the functional, and whose real carriers often hop as small polarons."}}, "run_times": {"this_property": ["r²SCAN+rVV10 single point with band energies, 5 runs (34 atoms, 24 k-points): from 8 s (bands at 1 k-point) to 67 s (bands at 320 k-points) on 16 vCPUs (AMD EPYC), summing to 3.0 min.", "BoltzTraP2, band interpolation and Boltzmann transport (34 atoms, 6 bands, 157 irreducible k-points): 3 s on 4 vCPUs (Intel Xeon).", "Together these used 48 vCPU-minutes."]}}